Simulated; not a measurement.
{"material": "amorphous Si₆₄B₃₆ oxynitride with 64% N", "nominal_atomic_percent": {"B": 15.13, "N": 37.1, "O": 20.87, "Si": 26.9}, "how_its_cells_were_made": "The learned potential PET-MAD-S 1.6 cooled 6 melts of about 100 atoms (starting temperature 3900 to 4300 K) at 110 to 120 K/ps, with its pressure corrected to DFT's, to 45% of their starting temperature, and then to 300 K in a few ps. VASP, in r²SCAN+rVV10 without spin, then relaxed each glass's atoms and volume at 0 K. Springs kept the hot anions from pairing. So fast a quench leaves more disorder than a real glass has, and the composition may really crystallise or unmix.", "caution": "Some of these results are doubtful; see the notes after them.", "cell": "Number 6 of 6. One cell's values scatter about the glass's.", "atoms_in_the_cell": {"B": 15, "N": 37, "O": 21, "Si": 27}, "structure": {"method": "A learned potential's quench, last relaxed in r²SCAN+rVV10 by our DFT code.", "cubic_cell_side_angstrom": 10.678, "positions_angstrom": {"B": [[4.64, 7.18, 2.76], [0.1, 0.48, 7.18], [2.87, 5.51, 3.5], [7.17, 4.74, 4.61], [1.68, 3.57, 0.67], [4.58, 9.25, 4.05], [5.65, 2.42, 1.49], [8.89, 1.49, 6.16], [7.93, 10.12, 10.08], [6.06, 10.28, 7.81], [2.5, 8.01, 3.41], [5.01, 4.25, 3.4], [6.06, 8.44, 10.13], [0.18, 4.76, 7.96], [6.7, 8.33, 6.17]], "N": [[5.87, 0.99, 1.54], [4.66, 8.4, 9.95], [8.05, 2.51, 6.69], [1.4, 4.85, 8.32], [5.81, 5.13, 4.25], [6.5, 0.84, 8.51], [6.62, 9.7, 10.28], [2.75, 3.26, 10.44], [1.02, 3.03, 4.34], [9.36, 0.36, 6.93], [3.56, 1.44, 4.05], [7.62, 6.85, 2.41], [9.63, 8.27, 7.0], [0.89, 0.55, 3.37], [1.04, 2.86, 1.72], [8.49, 1.65, 2.29], [1.48, 5.37, 3.48], [2.3, 0.05, 1.45], [9.0, 9.71, 9.29], [5.36, 2.2, 6.29], [6.74, 1.42, 4.08], [10.04, 5.24, 2.45], [9.39, 1.74, 4.84], [7.39, 4.96, 0.8], [3.58, 4.26, 3.62], [3.38, 6.84, 3.37], [7.01, 9.38, 7.16], [4.98, 6.65, 1.43], [5.39, 8.23, 3.4], [7.63, 8.15, 5.0], [8.01, 4.09, 3.65], [3.15, 9.28, 3.74], [4.33, 0.72, 10.02], [10.47, 0.93, 0.37], [7.02, 3.79, 8.51], [5.74, 2.77, 0.0], [7.38, 5.15, 6.01]], "O": [[0.45, 9.17, 0.06], [4.19, 3.07, 8.43], [5.51, 3.38, 2.45], [0.58, 0.21, 8.44], [5.71, 7.37, 6.29], [1.27, 4.88, 0.38], [4.67, 4.95, 6.77], [9.62, 4.69, 7.54], [0.91, 0.94, 6.15], [6.83, 7.3, 10.3], [8.67, 3.07, 10.53], [3.41, 5.97, 9.88], [2.47, 9.61, 9.52], [5.19, 10.21, 4.84], [2.65, 7.96, 0.9], [7.56, 9.67, 2.7], [9.96, 6.87, 4.54], [1.12, 7.93, 3.16], [4.71, 9.94, 7.8], [7.91, 0.74, 10.65], [2.88, 3.19, 6.06]], "Si": [[10.5, 10.35, 9.8], [4.02, 9.88, 9.27], [0.6, 4.01, 2.97], [8.72, 9.57, 7.57], [7.11, 8.22, 3.36], [2.27, 4.84, 9.74], [0.92, 1.1, 1.68], [5.2, 1.2, 4.84], [2.59, 0.14, 3.23], [0.28, 6.51, 3.29], [4.1, 2.4, 9.9], [6.64, 6.48, 1.0], [7.18, 3.76, 10.24], [3.89, 7.18, 0.17], [7.11, 0.56, 2.62], [4.24, 3.37, 6.86], [0.36, 1.49, 4.69], [8.34, 5.21, 2.31], [2.02, 9.38, 0.4], [8.18, 2.39, 3.81], [6.05, 0.74, 10.4], [9.01, 1.73, 0.68], [2.75, 2.97, 4.45], [9.17, 7.77, 5.56], [6.63, 2.2, 7.58], [5.75, 5.77, 5.91], [8.11, 4.14, 7.2]]}}, "density": {"method": "The volume that VASP's r²SCAN+rVV10 gave after the learned potential's quench.", "known_error": "It was 4% from the measured density (root mean square) in 45 oxide glasses and dense films.", "g_per_cm3": 2.42}, "thermal_conductivity": {"method": "Calculated by the harmonic theory of Allen and Feldman, in r²SCAN+rVV10 without spin, by our plane-wave PAW DFT code. That relaxed the cell's atoms again at its volume, to 0.003 eV/Å, and found its force constants by perturbation theory, at 500 eV and Γ. They were interpolated to 4×4×4 wavevectors, with the long-ranged forces of the Born charges. A mode's diffusivity sums its couplings to the others by the heat flux, and we gave that sum's delta function a Gaussian's standard deviation of 2 meV, which is four spacings of the lower half of the modes. The modes have Bose–Einstein statistics, and the structure is frozen at every temperature. Anharmonicity, the long free paths of sound waves, any electrons' heat and a film's interfaces are left out.", "known_error": "It usually reads low, and it failed its check on films. For about 55 bulk oxide glasses at room temperature, it gave a median 0.8 of the measured value, and 0.65 to 1.1 for eight in ten. About a quarter of those were measured as diffusivities, which we multiplied by our own heat capacities. For 19 oxide and nitride films the median was 0.8 too, but that range was 0.5 to 1.6, and it predicted the changes between one laboratory's films no better than assuming none. In–Zn and In–Ga–Zn oxides read 0.45 to 0.75, and no oxide of Hf or Zr could be checked. Other temperatures are nearly unchecked, and the cold values can be much lower still, as Si₃N₄'s was at 100 K.", "at_300_k_w_per_m_k": 0.982, "along_x_y_and_z_at_300_k_w_per_m_k": [0.96, 1.05, 0.937], "by_temperature_w_per_m_k": {"100 K": 0.377, "150 K": 0.59, "200 K": 0.756, "250 K": 0.884, "300 K": 0.982, "400 K": 1.12, "500 K": 1.21, "600 K": 1.27}}, "dielectric_response": {"method": "Perturbation theory in r²SCAN+rVV10 by our DFT code, on a shifted 2×2×2 mesh, with the ions' part from the harmonic modes at Γ. One soft mode can dominate that part in a cell.", "known_error": "These weren't themselves checked against measurements. In 356 oxide cells both constants were a median 2% above those of a method in VASP, whose static constant erred by about 25% against measured oxides. That one was 1.6 to 1.8 times too high for five of nine films with much La or Zr, and only 0.4 to 0.6 of the four highest measured constants, those of Nb₂O₅, SrTa₂O₆, LaLuO₃ and a bismuth borate.", "electronic_dielectric_constant": 3.09, "static_dielectric_constant": 5.43, "mean_born_charges_e": {"B": 2.07, "N": -2.14, "O": -1.82, "Si": 3.2}}, "notes_on_the_results": {"caution": ["In this cell, as last relaxed in r²SCAN+rVV10 by our DFT code, boron has only two neighbours within 2 Å at 1 of 15 sites. The learned potential's fast quench often leaves such atoms, which a real glass needn't have. In r²SCAN+rVV10, cells with them typically have a harmonic mode at 1,800 to 2,100 cm⁻¹, which cells without them lack."]}, "run_times": ["r²SCAN+rVV10 relaxation, perturbation theory with a field and Allen–Feldman sums in our DFT code (100 atoms): 308 s on 16 vCPUs (AMD EPYC)."]}